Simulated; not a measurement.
{"formula": "Sr3Mn2PuO9", "space_group": "P-3m1", "property": "orbital make-up of the electronic states", "method": {"name": "r²SCAN+U (U = 1.7 eV on Mn and 1 eV on Pu), with Löwdin's projections of the states", "program": "dft", "known_error": "We haven't tested it with a U on an f shell, and without a U another choice of orbitals often changes a share by 10 to 60% of itself, and typically moves a centre by 0.1 eV, or by 0.3 for an early metal's d and 0.7 for a metal's p."}, "notes": ["The DFT code projects the states on free atoms' orbitals, made orthogonal by Löwdin's method, and our own script averages over energy, so counts and shares are approximate.", "A shell's centre is the mean energy of the middle 80% of its filled states, over all its element's atoms, and its marks are the means around their 10% and 90% points. Its count includes its share of the bonds, so a formally empty shell has one too.", "What a shell has below the lowest energy that is counted, as in the 2s bands of N, O and F, is left out, so its count can be short.", "Energies are from the valence-band top, and states are counted down to −12 eV. A shell may have gaps between its marks, so its centre is a mean and needn't be a level. Weight in a distant band can pull a mark far out, and the centre too.", "The U lowers the filled states of the shell that it acts on and raises the empty ones, so these figures depend on its size.", "In reality the 5f states of Pu are much changed by spin–orbit coupling and by correlation, which are left out, so their figures are only a rough guide.", "The shares of the highest filled and the lowest empty state are means over any states that are degenerate with them. Those within 0.3 eV can differ, since a flatter band nearby can outweigh that state.", "The rest of the states lies in shells that aren't named, such as most elements' outer s, or in no orbital, as between the atoms. Most metals' empty p shells aren't projected on, so their neighbours' counts and shares take in part of that weight.", "The empty d shell of Sr is projected on for the shares, and not for the counts.", "The d shells of Sr and Pu are wide enough to take in part of the neighbours' states, so their weight in the filled states can be too high.", "The remaining notes are on the crystal's structure and ground state.", "In our tests on oxides, the gap in r²SCAN with a U missed measured ones by 0.5 eV on average, and was about as often too wide as too narrow.", "r²SCAN+U can choose the wrong magnetic order, or give one to a crystal that really has none."], "caution": "The crystal's structure or ground state is in some doubt; see the notes after the results.", "structure": {"cell": {"a": 5.591, "c": 7.052}, "sites": [["Sr", "1a", 0, 0, 0], ["Sr", "2d", "1/3", "2/3", 0.2929], ["Mn", "2d", "1/3", "2/3", 0.8422], ["Pu", "1b", 0, 0, 0.5], ["O", "3e", 0.5, 0, 0], ["O", "6i", 0.1759, 0.8241, 0.687]], "relaxed_in": "r²SCAN+U (U = 1.7 eV on Mn and 1 eV on Pu)", "starting_structure": "a calculated one from the Alexandria database"}, "values": {"filled_shells": {"Mn 3d": {"electrons_per_atom": 4.8, "centre_eV": -4.53, "lower_mark_eV": -5.9, "upper_mark_eV": -1.6}, "Pu 6d": {"electrons_per_atom": 1.6, "centre_eV": -3.97, "lower_mark_eV": -5.7, "upper_mark_eV": -2.5}, "Pu 5f": {"electrons_per_atom": 4.8, "centre_eV": -1.76, "lower_mark_eV": -4.0, "upper_mark_eV": -0.3}, "O 2p": {"electrons_per_atom": 5.0, "centre_eV": -3.05, "lower_mark_eV": -5.4, "upper_mark_eV": -1.3}}, "shares_within_0.3_eV_of_the_valence_band_top_percent": {"Pu 5f": 53, "O 2p": 35, "Mn 3d": 7, "Sr 4d": 1, "the rest": 4}, "shares_within_0.3_eV_of_the_conduction_band_bottom_percent": {"Mn 3d": 50, "O 2p": 28, "Pu 5f": 11, "Pu 6d": 3, "the rest": 8}, "shares_of_the_highest_filled_state_percent": {"Pu 5f": 48, "O 2p": 43, "Mn 3d": 4, "the rest": 4}, "shares_of_the_lowest_empty_state_percent": {"Mn 3d": 62, "O 2p": 24, "Pu 6d": 4, "the rest": 9}}, "ground_state": {"method": "r²SCAN+U", "program": "dft", "energy_above_hull_meV_per_atom": 70, "magnetic_order": "antiferromagnetic"}, "notes_on_the_results": {"notes": ["The remaining notes are on the crystal's structure and ground state.", "The ground state's moments on plutonium are the spins alone, without the orbital moments that spin–orbit coupling brings. The real moments on plutonium, and their order, may be quite different, or they may vanish.", "An order of the f orbitals strains the crystal by up to 0.3% and shifts atoms by up to 0.05 Å, which is averaged out in the structure that is given.", "The electrons with a U may settle in several states, and this is the lowest that a search found in this cell."]}, "run_times": {"this_property": ["r²SCAN+U single point with density of states, 2 runs (30 atoms, 6×6×6 k-mesh, 12×12×12 k-mesh for the density of states, spin-polarised): 10 to 13 min each on 16 vCPUs (Intel Xeon).", "Of these, the runs added for the analysis of the shells (methods run: r²SCAN+U) used 3.5 vCPU-hours.", "Of these, the runs added for the analysis of the band edges (methods run: r²SCAN+U) used 2.7 vCPU-hours.", "A calculation may also rest on runs that weren't added for it."]}}